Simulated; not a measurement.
{"formula": "CsSmCdSe3", "space_group": "Cmcm", "property": "relaxed structure and ground state", "method": {"name": "AM05", "program": "VASP 6.6.1", "in_general": "The crystal is relaxed with density functional theory in VASP, a plane-wave PAW code, using AM05, a GGA functional, with spin. DFT starts from a learned potential's guess (PET-MAD or PET-OMat) where that lies near the starting structure, and from the starting structure too where the guess goes far. A few collinear magnetic orders are tried wherever a moment survives, and the relaxation keeps the starting symmetry unless such an order lowers it. All this is at 0 K, for perfectly ordered crystals, without zero-point energy, spin–orbit coupling, a Hubbard U or long-range dispersion forces. VASP gives the energies, forces and stresses, and our own optimiser moves the atoms and the cell, with the stress corrected for the finite cutoff.", "caveats": ["Holding 4f in the core can leave false steps in formation energy against La and Lu, which keep it in the valence. We haven't measured them in AM05. A frozen 4f shell overstates the lanthanides' contraction. In our r²SCAN tests against measured cells, insulators' volumes were typically 2% too large with Pr or Nd and 1 to 2% too small with Dy to Tm, against 0.5% too large with Y, La or Lu.", "Our PAW files hold the 4f electrons of Sm in the core, as those of a trivalent ion, so its 4f moments and levels are left out unless a method treats that shell by name."]}, "notes": ["Sm is calculated as trivalent, with its 4f electrons held in the core, so their moment and levels are left out.", "Holding 4f in the core can leave false steps in formation energy against La and Lu, which keep it in the valence. We haven't measured them in AM05. A frozen 4f shell overstates the lanthanides' contraction. In our r²SCAN tests against measured cells, insulators' volumes were typically 2% too large with Pr or Nd and 1 to 2% too small with Dy to Tm, against 0.5% too large with Y, La or Lu."], "structure": {"cell": {"a": 4.306, "b": 16.179, "c": 11.18}, "sites": [["Cs", "4c", 0, 0.2541, 0.25], ["Sm", "4a", 0, 0, 0], ["Cd", "4c", 0, 0.5357, 0.25], ["Se", "4c", 0, 0.9373, 0.25], ["Se", "8f", 0, 0.3819, 0.551]], "relaxed_in": "AM05", "starting_structure": "a measured one from the Crystallography Open Database", "before_relaxation": {"space_group": "Cmcm", "cell": {"a": 4.3, "b": 15.779, "c": 11.201}, "sites": [["Cs", "4c", 0, 0.2575, 0.25], ["Sm", "4a", 0, 0, 0], ["Cd", "4c", 0, 0.5407, 0.25], ["Se", "4c", 0, 0.9397, 0.25], ["Se", "8f", 0, 0.3783, 0.5488]]}}, "values": {"volume_Å3_per_atom": 32.46, "density_g_per_cm3": 5.39, "formation_energy_eV_per_atom": -1.351, "band_gap_eV": 2.07, "least_direct_gap_eV": 2.07, "magnetic_order_without_4f_moments": "none"}, "measured": ["Measured at 153 K: a = 4.300 Å, b = 15.779 Å and c = 11.201 Å (Mitchell et al., Inorganic Chemistry, 2003; COD 4313791). The relaxed volume is 2.5% larger. In the measured cell, the relaxed fractional coordinates put every atom within 0.08 Å of its measured place."], "notes_on_the_results": {"notes": ["Relaxed CsSmCdSe₃: space group Cmcm, 12 atoms in the primitive cell, 32.46 Å³ per atom, 5.39 g/cm³", "Neighbours: Cs has 8 Se (2 at 3.66, 4 at 3.80 and 2 at 3.95 Å). Sm has 6 Se (4 at 2.94 and 2 at 2.97 Å) [SmSe₆ octahedron, angles 86 to 94°]. Cd has 4 Se (2 at 2.59 and 2 at 2.68 Å) [CdSe₄ tetrahedron, angles 107 to 118°]. Se1 has 2 Cd at 2.68 Å (107° apart), 2 Sm at 2.97 Å and 2 Cs at 3.66 Å. Se2 has 1 Cd at 2.59 Å, 2 Sm at 2.94 Å and 3 Cs (2 at 3.80 and 1 at 3.95 Å). The shortest Sm–Cd distance is 3.58 Å.", "Formation energy: −1.351 eV per atom, from bcc Cs (space group Im-3m), rhombohedral Sm (space group R-3m), hcp Cd (space group P6_3/mmc) and trigonal Se (space group P3_121).", "Magnetism: no moments survive from a start with parallel spins. Sm's 4f moment is left out, since its 4f electrons are held in the core.", "Band gap (AM05): 2.07 eV, direct, at Γ."]}, "run_times": {"this_calculation": ["VASP, AM05 single point, 2 runs (12 atoms): 66 s (20 k-points, spin-polarised, light settings) and 74 s (81 k-points) on 16 vCPUs (AMD EPYC).", "The learned potential PET-OMat, finite-difference Hessian to precondition DFT's relaxation (12 atoms): 8 s on 4 vCPUs (Intel Xeon).", "VASP, AM05 relaxation (12 atoms, 20 k-points, 3 steps): 2.1 min on 16 vCPUs (Intel Xeon).", "VASP, AM05 single point with band energies (12 atoms, 24 k-points, bands at 53 k-points): 1.9 min on 16 vCPUs (AMD EPYC).", "Together these used 1.7 vCPU-hours."]}}